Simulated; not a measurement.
{"formula": "NaPuSn2Cl8", "space_group": "P-1", "property": "orbital make-up of the electronic states", "method": {"name": "r²SCAN+U (U = 1 eV on Pu), with Löwdin's projections of the states", "program": "dft", "known_error": "We haven't tested it with a U on an f shell, and without a U another choice of orbitals often changes a share by 10 to 60% of itself, and typically moves a centre by 0.1 eV, or by 0.3 for an early metal's d and 0.7 for a metal's p."}, "notes": ["The DFT code projects the states on free atoms' orbitals, made orthogonal by Löwdin's method, and our own script averages over energy, so counts and shares are approximate.", "A shell's centre is the mean energy of the middle 80% of its filled states, over all its element's atoms, and its marks are the means around their 10% and 90% points. Its count includes its share of the bonds, so a formally empty shell has one too.", "Energies are from the valence-band top, and states are counted down to −12 eV, or −17 for Pu 6d, Sn 5s, Sn 5p and Cl 3p. A shell may have gaps between its marks, so its centre is a mean and needn't be a level. Weight in a distant band can pull a mark far out, and the centre too.", "The U lowers the filled states of the shell that it acts on and raises the empty ones, so these figures depend on its size.", "In reality the 5f states of Pu are much changed by spin–orbit coupling and by correlation, which are left out, so their figures are only a rough guide.", "The shares of the highest filled and the lowest empty state are means over any states that are degenerate with them. Those within 0.3 eV can differ, since a flatter band nearby can outweigh that state.", "The rest of the states lies in shells that aren't named, such as most elements' outer s, or in no orbital, as between the atoms. Most metals' empty p shells aren't projected on, so their neighbours' counts and shares take in part of that weight.", "The d shell of Pu is wide enough to take in part of the neighbours' states, so its weight in the filled states can be too high.", "These states are calculated without spin–orbit coupling, which would split Sn 5p.", "The remaining notes are on the crystal's structure and ground state.", "With spin–orbit coupling a gap in r²SCAN+U is usually too narrow, so it needn't be nearer the real one than the gap without.", "r²SCAN+U can choose the wrong magnetic order, or give one to a crystal that really has none."], "caution": "The crystal's structure or ground state is in some doubt; see the notes after the results.", "values": {"filled_shells": {"Pu 6d": {"electrons_per_atom": 1.7, "centre_eV": null, "lower_mark_eV": null, "upper_mark_eV": -2.2}, "Pu 5f": {"electrons_per_atom": 5.2, "centre_eV": -0.56, "lower_mark_eV": -2.2, "upper_mark_eV": 0.0}, "Sn 5s": {"electrons_per_atom": 1.9, "centre_eV": -4.58, "lower_mark_eV": -7.5, "upper_mark_eV": -0.5}, "Sn 5p": {"electrons_per_atom": 1.3, "centre_eV": null, "lower_mark_eV": null, "upper_mark_eV": -1.8}, "Cl 3p": {"electrons_per_atom": 5.4, "centre_eV": -2.63, "lower_mark_eV": -4.0, "upper_mark_eV": -1.5}}, "shares_within_0.3_eV_of_the_valence_band_top_percent": {"Pu 5f": 84, "Cl 3p": 12, "Sn 5s": 3, "Sn 5p": 1, "the rest": 1}, "shares_within_0.3_eV_of_the_conduction_band_bottom_percent": {"Pu 5f": 91, "Cl 3p": 5, "Sn 5p": 1, "the rest": 2}, "shares_of_the_highest_filled_state_percent": {"Pu 5f": 68, "Cl 3p": 23, "Sn 5s": 6, "Sn 5p": 1, "the rest": 1}, "shares_of_the_lowest_empty_state_percent": {"Pu 5f": 93, "Cl 3p": 3, "Sn 5p": 3, "the rest": 2}, "other_spins_edge_below_the_valence_band_top_eV": 0.32, "other_spins_edge_above_the_conduction_band_bottom_eV": 1.43, "top_and_bottom_have_opposite_spins": false}, "structure": {"cell": {"a": 6.199, "b": 6.629, "c": 8.766, "alpha": 89.89, "beta": 89, "gamma": 89.63}, "sites": [["Na", "1a", 0, 0, 0], ["Pu", "1b", 0, 0, 0.5], ["Sn", "2i", 0.486, 0.502, 0.7613], ["Cl", "2i", 0.2048, 0.815, 0.2554], ["Cl", "2i", 0.2558, 0.8791, 0.7376], ["Cl", "2i", 0.2494, 0.3339, 0.4587], ["Cl", "2i", 0.2747, 0.3349, 0.0392]], "relaxed_in": "r²SCAN+U (U = 1 eV on Pu)", "starting_structure": "a calculated one from the Alexandria database"}, "ground_state": {"method": "r²SCAN+U", "program": "dft", "energy_above_hull_meV_per_atom": 41, "magnetic_order": "ferromagnetic", "kind_of_order_is_decided_in_this_method": false}, "notes_on_the_results": {"notes": ["Part of Pu 6d lies far down, among the s bands, which pull its lower mark down to −15.0 eV, and can pull its centre too, which comes out at −5.82 eV, so neither is given as a value.", "Part of Sn 5p lies far down, among the s bands, which pull its lower mark down to −14.9 eV, and can pull its centre too, which comes out at −4.88 eV, so neither is given as a value.", "The remaining notes are on the crystal's structure and ground state.", "The ground state's moments on plutonium are the spins alone, without the orbital moments that spin–orbit coupling brings. The real moments on plutonium, and their order, may be quite different, or they may vanish.", "The magnetic order is undecided, since the lowest states are too close to rank with confidence.", "The gap depends on the order: in r²SCAN+U and on the same k-points, another state, with opposed spins and no net moment, has a gap that is 0.08 eV wider.", "The electrons with a U may settle in several states, and this is the lowest that a search found in this cell."]}, "run_times": {"this_property": ["r²SCAN+U single point with density of states (12 atoms, 48 k-points, 567-point k-mesh for the density of states, spin-polarised): 2.4 min on 16 vCPUs (Intel Xeon)."]}}